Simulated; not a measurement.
{"formula": "PdAg2Au4", "space_group": "Cmmm", "property": "Bader charges", "method": {"name": "r²SCAN, with Bader's analysis of the density", "program": "our DFT code", "known_error": "In our tests on over 100 crystals, our DFT code's and VASP's mean charges of an element differed by 0.01 e in the median, and by about 0.3 e at most, in perchlorates, where our DFT code's match a calculation with all the electrons."}, "notes": ["Sites are numbered by element in the order of the structure's list, and are given only where an element's atoms differ by 0.05 e or more.", "A Bader charge is not an oxidation state: in a salt it's usually smaller, and in an alloy it also counts how the atoms share the space.", "Our own script averages the atoms' charges, and gives any maximum of the density on a bond between two like atoms of a non-metal or metalloid to those atoms.", "Electrons between the atoms, as in an electride, count as an atom's unless the density has a maximum there.", "The values leave out spin–orbit coupling."], "values": {"mean_charges_e": {"Pd": 0.07, "Ag": 0.12, "Au": -0.07}, "charges_of_unlike_sites_e": {"Au1": -0.11, "Au2": -0.04}, "mean_basin_volumes_Å3": {"Pd": 15.1, "Ag": 17.6, "Au": 17.8}}, "structure": {"cell": {"a": 2.884, "b": 29.534, "c": 2.85}, "sites": [["Pd", "2a", 0, 0, 0], ["Ag", "4j", 0, 0.2906, 0.5], ["Au", "4i", 0, 0.1387, 0], ["Au", "4j", 0, 0.4334, 0.5]], "relaxed_in": "r²SCAN", "starting_structure": "a calculated one from the Alexandria database"}, "ground_state": {"method": "r²SCAN", "program": "our DFT code", "energy_above_hull_meV_per_atom": 68, "magnetic_order": "none"}, "run_times": {"this_property": ["Our DFT code, r²SCAN single point with Bader charges (7 atoms, 720 k-points): 37 s on 4 vCPUs (AMD EPYC)."]}}